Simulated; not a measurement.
{"formula": "MgAu4Zn3", "space_group": "P4/mmm", "property": "Bader charges", "method": {"name": "r²SCAN, with Bader's analysis of the density", "program": "our DFT code", "known_error": "In our tests on over 100 crystals, our DFT code's and VASP's mean charges of an element differed by 0.01 e in the median, and by about 0.3 e at most, in perchlorates, where our DFT code's match a calculation with all the electrons."}, "notes": ["Sites are numbered by element in the order of the structure's list, and are given only where an element's atoms differ by 0.05 e or more.", "A Bader charge is not an oxidation state: in a salt it's usually smaller, and in an alloy it also counts how the atoms share the space.", "Our own script averages the atoms' charges, and gives any maximum of the density on a bond between two like atoms of a non-metal or metalloid to those atoms.", "Electrons between the atoms, as in an electride, count as an atom's unless the density has a maximum there.", "The values leave out spin–orbit coupling."], "values": {"mean_charges_e": {"Mg": 1.64, "Au": -0.84, "Zn": 0.58}, "charges_of_unlike_sites_e": {"Zn1": 0.59, "Zn2": 0.51, "Zn3": 0.63}, "mean_basin_volumes_Å3": {"Mg": 5.4, "Au": 21.9, "Zn": 11.7}}, "structure": {"cell": {"a": 4.419, "c": 6.567}, "sites": [["Mg", "1a", 0, 0, 0], ["Au", "4i", 0, 0.5, 0.2572], ["Zn", "1b", 0, 0, 0.5], ["Zn", "1c", 0.5, 0.5, 0], ["Zn", "1d", 0.5, 0.5, 0.5]], "relaxed_in": "r²SCAN", "starting_structure": "a calculated one from the Alexandria database"}, "ground_state": {"method": "r²SCAN", "program": "our DFT code", "energy_above_hull_meV_per_atom": 7, "magnetic_order": "none"}, "run_times": {"this_property": ["Our DFT code, r²SCAN single point with Bader charges (8 atoms, 640 k-points): 23 s on 4 vCPUs (AMD EPYC)."]}}